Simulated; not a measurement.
{"formula": "C10H8CdN2O2S2", "space_group": "P2_1/c", "property": "orbital make-up of the electronic states", "method": {"name": "r²SCAN+rVV10, with Löwdin's projections of the states", "program": "our DFT code", "known_error": "In our tests on 61 crystals, our DFT code and VASP agreed within 0.05 eV on a centre and 1 point on a share nine times in ten, but another choice of orbitals often changes a share by 10 to 60% of itself, and typically moves a centre by 0.1 eV, or by 0.3 for an early metal's d and 0.7 for a metal's p."}, "notes": ["Our DFT code projects the states on free atoms' orbitals, made orthogonal by Löwdin's method, and our own script averages over energy, so counts and shares are approximate.", "A shell's centre is the mean energy of the middle 80% of its filled states, over all its element's atoms, and its marks are the means around their 10% and 90% points. Its count includes its share of the bonds, so a formally empty shell has one too.", "What a shell has below the lowest energy that is counted, as in the 2s bands of N, O and F, is left out, so its count can be short.", "In our tests against measurement (in arXiv:1505.05245 and arXiv:2007.11150), r²SCAN put the d states of Zn and Cd 1.6 to 3.2 eV too high.", "Energies are from the valence-band top, and states are counted down to −12 eV, or −17 for Cd 4d. A shell may have gaps between its marks, so its centre is a mean and needn't be a level. Weight in a distant band can pull a mark far out, and the centre too.", "The shares of the highest filled and the lowest empty state are means over any states that are degenerate with them. Those within 0.3 eV can differ, since a flatter band nearby can outweigh that state.", "The rest of the states lies in shells that aren't named, such as most elements' outer s, or in no orbital, as between the atoms. Most metals' empty p shells aren't projected on, so their neighbours' counts and shares take in part of that weight.", "The remaining notes are on the crystal's structure and ground state.", "The gap in r²SCAN+rVV10 is typically 20 to 30% too narrow, by our tests."], "structure": {"cell": {"a": 3.757, "b": 18.602, "c": 8.623, "beta": 112.02}, "sites": [["N", "4e", 0.0122, 0.0748, 0.3262], ["H", "4e", 0.1661, 0.7575, 0.0058], ["H", "4e", 0.2554, 0.1625, 0.69], ["H", "4e", 0.3657, 0.0476, 0.5659], ["H", "4e", 0.4753, 0.7275, 0.3063], ["Cd", "2a", 0, 0, 0], ["C", "4e", 0.1195, 0.1541, 0.5563], ["C", "4e", 0.1152, 0.7056, 0.0509], ["C", "4e", 0.1807, 0.0898, 0.492], ["C", "4e", 0.2316, 0.6234, 0.2839], ["C", "4e", 0.2873, 0.6895, 0.2189], ["O", "4e", 0.0876, 0.0118, 0.2762], ["S", "4e", 0.46, 0.6032, 0.4937]], "relaxed_in": "r²SCAN+rVV10", "starting_structure": "a measured one from the Crystallography Open Database"}, "values": {"filled_shells": {"N 2p": {"electrons_per_atom": 2.2, "centre_eV": -7.11, "lower_mark_eV": -9.2, "upper_mark_eV": -2.7}, "H 1s": {"electrons_per_atom": 0.6, "centre_eV": -6.66, "lower_mark_eV": -9.5, "upper_mark_eV": -4.7}, "Cd 4d": {"electrons_per_atom": 10.0, "centre_eV": -7.6, "lower_mark_eV": -8.2, "upper_mark_eV": -6.6}, "C 2p": {"electrons_per_atom": 2.6, "centre_eV": -5.68, "lower_mark_eV": -9.4, "upper_mark_eV": -2.0}, "O 2p": {"electrons_per_atom": 4.6, "centre_eV": -3.67, "lower_mark_eV": -8.5, "upper_mark_eV": -1.1}, "S 3p": {"electrons_per_atom": 4.5, "centre_eV": -2.65, "lower_mark_eV": -6.3, "upper_mark_eV": -0.6}}, "shares_within_0.3_eV_of_the_valence_band_top_percent": {"S 3p": 60, "C 2p": 19, "O 2p": 11, "N 2p": 7, "Cd 4d": 3, "the rest": 1}, "shares_within_0.3_eV_of_the_conduction_band_bottom_percent": {"C 2p": 61, "N 2p": 21, "O 2p": 8, "S 3p": 2, "the rest": 7}, "shares_of_the_highest_filled_state_percent": {"S 3p": 60, "C 2p": 19, "O 2p": 10, "N 2p": 7, "Cd 4d": 3, "the rest": 1}, "shares_of_the_lowest_empty_state_percent": {"C 2p": 53, "N 2p": 23, "O 2p": 10, "S 3p": 1, "the rest": 11}}, "ground_state": {"method": "r²SCAN+rVV10", "program": "our DFT code", "energy_above_hull_meV_per_atom": 353, "magnetic_order": "none"}, "run_times": {"this_property": ["Our DFT code, r²SCAN+rVV10 single point with density of states (50 atoms, 84 k-points, 315-point k-mesh for the density of states): 79 s on 16 vCPUs (AMD EPYC)."]}}